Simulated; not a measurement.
{"reaction": "BMe2(SiH3) → BMe(SiH3) + Me", "what": "Loss of Me from dimethyl(silyl)borane as a radical, in the gas", "ligands": {"Me": "methyl", "SiH3": "silyl"}, "about": "Each species is calculated as one uncharged molecule in vacuum, in its lowest form found, whatever its form in a real solid, liquid or vapour. Molecules are chosen to fill series, and some have never been made.", "series": ["Loss of Me from MMe2(SiH3) as a radical, in the gas", "Loss of X from B(SiH3)X2 as a radical, in the gas", "Loss of Me from BMe2Z as a radical, in the gas"], "method": {"program": "The DFT code, in Gaussian basis sets, with all electrons and scalar relativity (X2C).", "structures": "Shapes, conformers and spins were searched with the learned potential OrbMol-v2. The lowest few of each spin were then relaxed in PBE0-D3(BJ), which also gave the harmonic vibrations. That used x2c-TZVPPall on C and H, and the energies' basis on other atoms.", "energies": "Single points on those structures, each with a search for lower electronic states, in x2c-TZVPPall (quadruple zeta from K on) with added diffuse functions, and with no counterpoise correction. Open shells are unrestricted, and so is a singlet where that lowers it. Each species has the spin that is lowest in ωB97M-V, which is the main method. ωB97M(2) is a double hybrid.", "CCSD(T)": "On restricted Hartree–Fock orbitals, in x2c-TZVPPall, plus MP2's change on going to x2c-QZVPPall with added diffuse functions. Hf to Hg instead have cc-pwCVTZ-PP and cc-pwCVQZ-PP, with core potentials. The valence is correlated, with any shells just under it, and the rest is frozen. It isn't extrapolated to a complete basis.", "thermal_terms": "An ideal gas at 1 bar, of rigid rotors with PBE0-D3(BJ)'s unscaled harmonic vibrations. The entropy of modes under about 100 cm⁻¹ is damped by Grimme's formula. Only one conformer counts, so entropies and free energies of floppy molecules are rough. All the methods share these terms, and the spin–orbit shift.", "charges_and_bond_orders": "Intrinsic charges and spin populations come from the DFT code's own form of intrinsic atomic orbitals, and bond orders are Wiberg–Mayer indices in similar orbitals.", "spin_orbit_coupling": "Only degenerate radicals' first-order lowering is counted, from their PBE0 orbitals, or for a free atom from the DFT code's built-in PBE atom."}, "check_against_measurements": "This reaction counts as unchecked, as the check had too few cases like it. On 36 measured main-group bond enthalpies (nearly all to H, halogens or alkyls, and none of them to Ga or In), ωB97M-V is off by a mean of 10 kJ/mol (3.1%), and passes the marks that were set beforehand.", "check_of_the_search": "Of 139 random reactions that were searched again, with 2.5 times the effort and other random starts, 0 of 263 species and 2 of 32 saddles came out over 4 kJ/mol lower. The largest fall in a barrier was 41 kJ/mol (13%). The reaction enthalpies moved by a mean of 0.1 kJ/mol (0.04%). That leaves out 1 whose repeat hadn't ended.", "products_less_reactants": {"enthalpy_at_298_K_kJ_per_mol": {"ωB97M-V": 423.2, "PBE0-D3(BJ)": 408.3, "r²SCAN-D4": 386.6, "ωB97M(2)": 423.4, "CCSD(T)": 413.2}, "agreement": "The 5 values agree on its sign. They span 37 kJ/mol, or 9% of ωB97M-V's.", "its_parts_kJ_per_mol": {"ωB97M-V electronic energy": 440.6, "spin–orbit shift": 0.0, "PBE0-D3(BJ) zero-point energy": -23.0, "heating to 298 K": 5.6}, "PBE0-D3(BJ)_entropy_at_298_K_J_per_mol_K": 164, "ωB97M-V_Gibbs_energy_at_1_bar_kJ_per_mol": {"298 K": 374, "500 K": 340, "700 K": 306}, "D3(BJ)_dispersion's_part_of_PBE0's_value_kJ_per_mol": 6.7}, "the_broken_bond_in_PBE0-D3(BJ)": {"ligand": "Me", "distances_Å": {"B–C": 1.56}, "bond_order": 1.07, "relaxed_force_constant_N_per_m": 369, "ligand's_intrinsic_charge_e": -0.1, "ligand's_Bader_charge_e": -0.66, "electronic_energy_to_part_the_unrelaxed_fragments_kJ_per_mol": 479, "their_relaxation_afterwards_kJ_per_mol": {"the rest": -13, "the ligand": -40}}, "ceilings_on_the_rate": {"method": "A rough ceiling, as no path was searched: the equilibrium constant, times the rate at which the two products would rejoin if every collision of hard spheres 5 Å across did so, and at most kT/h. A barrier to rejoining, a change of spin or the need to line up makes the real rate lower, perhaps by powers of ten. It's the forward rate alone, in the high-pressure limit, so a small molecule at a reactor's pressure can be far slower, and a surface far faster. The rates aren't checked against measurements, and an error of 10 kJ/mol changes one 8-fold at 300 °C. The methods share their entropies, whose error can be tenfold too, and isn't in the spread.", "200 °C": {"log10_of_the_rate_per_s": {"ωB97M-V": -28.0, "PBE0-D3(BJ)": -26.4, "r²SCAN-D4": -24.0, "ωB97M(2)": -28.1, "CCSD(T)": -26.9}, "spread_across_methods_in_powers_of_ten": 4.1, "in_ωB97M-V": {"set_by": "the products' parting", "ΔH_kJ_per_mol": 424, "log10_of_the_prefactor_of_exp(−ΔH/RT)_per_s": 18.8}}, "300 °C": {"log10_of_the_rate_per_s": {"ωB97M-V": -19.9, "PBE0-D3(BJ)": -18.5, "r²SCAN-D4": -16.5, "ωB97M(2)": -19.9, "CCSD(T)": -19.0}, "spread_across_methods_in_powers_of_ten": 3.4, "in_ωB97M-V": {"set_by": "the products' parting", "ΔH_kJ_per_mol": 424, "log10_of_the_prefactor_of_exp(−ΔH/RT)_per_s": 18.7}}, "400 °C": {"log10_of_the_rate_per_s": {"ωB97M-V": -14.2, "PBE0-D3(BJ)": -13.0, "r²SCAN-D4": -11.3, "ωB97M(2)": -14.2, "CCSD(T)": -13.4}, "spread_across_methods_in_powers_of_ten": 2.9, "in_ωB97M-V": {"set_by": "the products' parting", "ΔH_kJ_per_mol": 423, "log10_of_the_prefactor_of_exp(−ΔH/RT)_per_s": 18.7}}}, "species": [{"species": "BMe2(SiH3)", "name": "dimethyl(silyl)borane", "formula": "C2H9BSi", "spin": "singlet", "starts_relaxed": {"by the learned potential": 16, "by DFT, until clearly higher": 1}, "in_PBE0-D3(BJ)": {"bonds_to_the_centre": [{"ligand": "Me", "count": 2, "distances_Å": {"B–C": 1.56}, "bond_order": 1.07, "relaxed_force_constant_N_per_m": 369, "ligand's_intrinsic_charge_e": -0.1}, {"ligand": "SiH3", "count": 1, "distances_Å": {"B–Si": 2.031}, "bond_order": 0.98, "relaxed_force_constant_N_per_m": 195, "ligand's_intrinsic_charge_e": 0.06}], "angles_degrees": {"C–B–C": [121], "C–B–Si": [119, 121]}, "centre's_charge_e": {"intrinsic": 0.15, "Bader": 0.83}, "dipole_moment_D": 1.36, "highest_filled_level_eV": -7.6, "orbital_gap_eV": 6.27, "zero_point_energy_kJ_per_mol": 263.8, "entropy_at_298_K_J_per_mol_K": 344, "strongest_harmonic_infrared_bands_[cm⁻¹,km/mol]": [[885, 194], [1107, 46], [1318, 96], [2174, 78], [2193, 212]], "atoms_Å": "B 0.000 0.000 0.000; C -1.514 -0.374 -0.011; H -1.605 -1.203 0.710; H -1.886 -0.771 -0.957; H -2.177 0.417 0.348; C 0.518 1.189 0.867; H -0.129 1.442 1.710; H 0.489 2.056 0.187; H 1.554 1.114 1.204; Si 1.342 -1.080 -1.076; H 1.989 -2.071 -0.163; H 0.749 -1.847 -2.208; H 2.436 -0.228 -1.624"}}, {"species": "BMe(SiH3)", "name": "methyl(silyl)boron", "formula": "CH6BSi", "spin": "doublet", "⟨S²⟩_in_ωB97M-V": 0.752, "starts_relaxed": {"by the learned potential": 16, "by DFT, until clearly higher": 1}, "in_PBE0-D3(BJ)": {"bonds_to_the_centre": [{"ligand": "Me", "count": 1, "distances_Å": {"B–C": 1.53}, "bond_order": 1.14, "relaxed_force_constant_N_per_m": 398, "ligand's_intrinsic_charge_e": -0.08}, {"ligand": "SiH3", "count": 1, "distances_Å": {"B–Si": 1.978}, "bond_order": 1.07, "relaxed_force_constant_N_per_m": 206, "ligand's_intrinsic_charge_e": 0.1}], "angles_degrees": {"C–B–Si": [143]}, "centre's_charge_e": {"intrinsic": -0.02, "Bader": 0.11}, "centre's_intrinsic_spin_population": 0.91, "dipole_moment_D": 1.54, "highest_filled_level_eV": -5.2, "orbital_gap_eV": 3.18, "zero_point_energy_kJ_per_mol": 162.5, "entropy_at_298_K_J_per_mol_K": 313, "strongest_harmonic_infrared_bands_[cm⁻¹,km/mol]": [[882, 139], [923, 104], [1308, 52], [2151, 142], [2200, 128]], "atoms_Å": "B 0.000 0.000 0.000; C 0.820 0.223 -1.272; H 0.258 0.649 -2.110; H 1.754 0.772 -1.137; H 1.101 -0.797 -1.584; Si -1.802 -0.474 0.665; H -1.682 -1.749 1.425; H -2.899 -0.648 -0.336; H -2.226 0.595 1.611"}}, {"species": "Me", "name": "methyl radical", "formula": "CH3", "smiles": "[CH3]", "spin": "doublet", "⟨S²⟩_in_ωB97M-V": 0.753}], "run_times": ["search over shapes, conformers and spins, with the learned potential OrbMol-v2, 3 runs (4 to 13 atoms): 14 to 23 s each on 4 vCPUs (AMD EPYC).", "PBE0-D3(BJ) relaxations and vibrations, in the DFT code, 3 runs (4 to 13 atoms): 14 to 74 s each on 4 vCPUs (AMD EPYC, Intel Xeon).", "single points in four functionals, with PBE0's charges and bond orders, in the DFT code, 3 runs (4 to 13 atoms): 15 to 53 s each on 4 vCPUs (AMD EPYC).", "CCSD(T) in a triple-zeta basis, and MP2 in a quadruple-zeta one, in the DFT code (13 atoms): 25 s on 16 vCPUs (AMD EPYC).", "CCSD(T) in a triple-zeta basis, and MP2 in a quadruple-zeta one, in the DFT code (9 atoms): 42 s on 8 vCPUs (AMD EPYC).", "CCSD(T) in a triple-zeta basis, and MP2 in a quadruple-zeta one, in the DFT code (4 atoms): 4 s on 4 vCPUs (AMD EPYC).", "PBE0-D3(BJ) single points of the two unrelaxed fragments, in the DFT code (9 atoms): 6 s on 4 vCPUs (AMD EPYC)."]}